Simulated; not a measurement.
{"formula": "YAg3Se3", "space_group": "P-31m", "property": "orbital make-up of the electronic states", "method": {"name": "r²SCAN, with Löwdin's projections of the states", "program": "our DFT code", "known_error": "In our tests on 61 crystals, our DFT code and VASP agreed within 0.05 eV on a centre and 1 point on a share nine times in ten, but another choice of orbitals often changes a share by 10 to 60% of itself, and typically moves a centre by 0.1 eV, or by 0.3 for an early metal's d and 0.7 for a metal's p."}, "notes": ["Our DFT code projects the states on free atoms' orbitals, made orthogonal by Löwdin's method, and our own script averages over energy, so counts and shares are approximate.", "A shell's centre is the mean energy of the middle 80% of its filled states, over all its element's atoms, and its marks are the means around their 10% and 90% points. Its count includes its share of the bonds, so a formally empty shell has one too.", "Energies are from the valence-band top, and states are counted down to −12 eV, or −17 for Y 4d and Se 4p. A shell may have gaps between its marks, so its centre is a mean and needn't be a level. Weight in a distant band can pull a mark far out, and the centre too.", "The shares of the highest filled and the lowest empty state are means over any states that are degenerate with them. Those within 0.3 eV can differ, since a flatter band nearby can outweigh that state.", "The d shell of Y is wide enough to take in part of the neighbours' states, so its weight in the filled states can be too high.", "These states are calculated without spin–orbit coupling, which would split Se 4p.", "The remaining notes are on the crystal's structure and ground state.", "r²SCAN puts Cu's and Ag's filled d levels too high, so such a compound's gap is typically 0.6 to 1.1 eV too narrow, and can close."], "caution": "Some of these results are doubtful; see the notes after them.", "structure": {"cell": {"a": 7.414, "c": 6.968}, "sites": [["Ag", "6k", 0.337, 0, 0.3844], ["Y", "2c", "1/3", "2/3", 0], ["Se", "6k", 0.3361, 0, 0.7824]], "relaxed_in": "r²SCAN", "starting_structure": "a calculated one, made by putting other elements into a structure from the Materials Project or the Crystallography Open Database and relaxing it with the learned potential PET-OMat"}, "values": {"filled_shells": {"Ag 4d": {"electrons_per_atom": 9.8, "centre_eV": -3.66, "lower_mark_eV": -4.7, "upper_mark_eV": -1.9}, "Y 4d": {"electrons_per_atom": 1.8, "centre_eV": null, "lower_mark_eV": null, "upper_mark_eV": -0.9}, "Se 4p": {"electrons_per_atom": 4.8, "centre_eV": -2.68, "lower_mark_eV": -4.8, "upper_mark_eV": -0.6}}, "shares_within_0.3_eV_of_the_valence_band_top_percent": {"Se 4p": 73, "Ag 4d": 21, "Y 4d": 3, "the rest": 3}, "shares_within_0.3_eV_of_the_conduction_band_bottom_percent": {"Se 4p": 16, "Y 4d": 6, "Ag 4d": 1, "the rest": 78}, "shares_of_the_highest_filled_state_percent": {"Se 4p": 80, "Ag 4d": 19, "the rest": 1}, "shares_of_the_lowest_empty_state_percent": {"Se 4p": 9, "Y 4d": 5, "the rest": 86}}, "ground_state": {"method": "r²SCAN", "program": "our DFT code", "energy_above_hull_meV_per_atom": 29, "magnetic_order": "none"}, "notes_on_the_results": {"notes": ["Part of Y 4d lies far down, among the s bands, which pull its lower mark down to −10.9 eV, and can pull its centre too, which comes out at −3.34 eV, so neither is given as a value.", "The rest of the states lies in shells that aren't named, such as most elements' outer s, or in no orbital, as between the atoms. At the conduction-band bottom it is so large that the named shells are a poor description. Most metals' empty p shells aren't projected on, so their neighbours' counts and shares take in part of that weight."]}, "run_times": {"this_property": ["Our DFT code, r²SCAN single point with density of states (14 atoms, 4×4×4 k-mesh, 648-point k-mesh for the density of states): 27 s on 16 vCPUs (AMD EPYC)."]}}